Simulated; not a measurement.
{"formula": "SnBi", "space_group": "Fmmm", "property": "Bader charges", "method": {"name": "r²SCAN+rVV10, with Bader's analysis of the density", "program": "our DFT code", "known_error": "In our tests on over 100 crystals, our DFT code's and VASP's mean charges of an element differed by 0.01 e in the median, and by about 0.3 e at most, in perchlorates, where our DFT code's match a calculation with all the electrons."}, "notes": ["A Bader charge is not an oxidation state: in a salt it's usually smaller, and in an alloy it also counts how the atoms share the space.", "Our own script averages the atoms' charges, and gives any maximum of the density on a bond between two like atoms of a non-metal or metalloid to those atoms.", "Electrons between the atoms, as in an electride, count as an atom's unless the density has a maximum there.", "The values leave out spin–orbit coupling."], "caution": "The crystal's structure or ground state is in some doubt; see the notes after the results.", "structure": {"cell": {"a": 6.163, "b": 6.738, "c": 11.662}, "sites": [["Sn", "8h", 0, 0.223, 0], ["Bi", "8i", 0, 0, 0.2858]], "relaxed_in": "r²SCAN+rVV10", "starting_structure": "a calculated one from the Alexandria database"}, "values": {"mean_charges_e": {"Sn": 0.04, "Bi": -0.04}, "mean_basin_volumes_Å3": {"Sn": 28.5, "Bi": 32.0}}, "ground_state": {"method": "r²SCAN+rVV10", "program": "our DFT code", "energy_above_hull_meV_per_atom": 84, "magnetic_order": "none"}, "notes_on_the_results": {"notes": ["The remaining notes are on the crystal's structure and ground state.", "The crystal's relaxation began in space group Cmce with 8 atoms in the primitive cell, and ended within 0.03 Å of the higher symmetry of space group Fmmm.", "Another structure of this formula, one built by analogy in space group Fm-3m, lies 15 meV per atom below the crystal."]}, "run_times": {"this_property": ["Our DFT code, r²SCAN+rVV10 single point with Bader charges (4 atoms, 1,728 k-points): 14 s on 16 vCPUs (Intel Xeon)."]}}